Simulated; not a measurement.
{"formula": "La5Ta2O12", "space_group": "C2/m", "property": "electronic permittivity and Born charges", "method": {"name": "HSE06 perturbation theory, with the ions held, on the structure from r²SCAN, in its magnetic order and averaged over that order's domains", "program": "dft", "known_error": "In our tests of HSE06 on 15 magnetic insulators, beside four in which it gave no value or didn't finish, the electronic permittivity was typically 6% from the measured one, and no crystal's mean error was much over 10%, except in two compounds of Eu, whose values were 20 and 51% too high, but no tested crystal had a moment on a 4d or 5d metal."}, "notes": ["The indices and the reflectance, at normal incidence, hold well below the gap and above the vibrations, and the polarisability is by Clausius and Mossotti's relation. A single permittivity is a mean over directions, and the single index and the reflectance follow from the mean electronic permittivity. The principal indices are listed lowest first, and the birefringence is their spread.", "Tensors have x along a and y in the plane of a and b, and a Born tensor is that of the atom at its site's listed position, with a row for each direction of the field. An element's sites are numbered in the structure's order.", "The structure's stability wasn't tested in HSE06.", "The values leave out spin–orbit coupling.", "The remaining notes are on the crystal's structure and ground state.", "r²SCAN can choose the wrong magnetic order, or give one to a crystal that really has none."], "caution": "Some of these results are doubtful; see the notes after them.", "structure": {"cell": {"a": 12.987, "b": 6.112, "c": 7.847, "beta": 107.43}, "sites": [["La", "2a", 0, 0, 0], ["La", "4i", 0.3073, 0, 0.1406], ["La", "4i", 0.3076, 0, 0.6685], ["Ta", "4h", 0, 0.2348, 0.5], ["O", "4i", 0.0014, 0, 0.6844], ["O", "4i", 0.4989, 0, 0.6717], ["O", "8j", 0.156, 0.2494, 0.0788], ["O", "8j", 0.1577, 0.2606, 0.5777]], "relaxed_in": "r²SCAN", "starting_structure": "a calculated one from the Alexandria database"}, "values": {"electronic_permittivity": 4.51, "refractive_index": 2.12, "principal_refractive_indices": [1.949, 2.023, 2.378], "birefringence": 0.429, "reflectance_below_the_gap": 0.13, "electronic_polarisability_Å3_per_formula_unit": 38.3, "electronic_permittivity_tensor": [[4.06, 0, 0.08], [0, 5.65, 0], [0.08, 0, 3.83]], "born_charges_e": [{"site": "La1", "mean": 4.38, "tensor": [[5.01, 0, 0.19], [0, 3.6, 0], [0.16, 0, 4.52]]}, {"site": "La2", "mean": 3.96, "tensor": [[3.52, 0, 0.41], [0, 4.13, 0], [0.21, 0, 4.23]]}, {"site": "La3", "mean": 4.17, "tensor": [[4.49, 0, -0.46], [0, 4.03, 0], [-0.31, 0, 3.98]]}, {"site": "Ta", "mean": 4.76, "tensor": [[5.79, 0, 0.77], [0, 5.01, 0], [0.86, 0, 3.47]]}, {"site": "O1", "mean": -1.41, "tensor": [[-1.29, 0, 0.56], [0, -0.01, 0], [0.55, 0, -2.92]]}, {"site": "O2", "mean": -3.17, "tensor": [[-2.55, 0, -0.12], [0, -4.95, 0], [-0.14, 0, -1.99]]}, {"site": "O3", "mean": -2.64, "tensor": [[-2.55, -0.17, -0.06], [-0.24, -2.89, -0.15], [0.01, -0.11, -2.49]]}, {"site": "O4", "mean": -2.61, "tensor": [[-3.68, 0.13, -0.57], [-0.53, -2.11, -0.11], [-0.64, 0.07, -2.03]]}]}, "ground_state": {"method": "r²SCAN", "program": "dft", "energy_above_hull_meV_per_atom": 38, "magnetic_order": "antiferromagnetic"}, "notes_on_the_results": {"notes": ["Where the gap without exact exchange is narrow or closed, as it is here, HSE06's electronic permittivity can be far off.", "The remaining notes are on the crystal's structure and ground state.", "Where a spin is spread over several atoms, as here, the gap in r²SCAN was typically about half of HSE06's in our tests."]}, "run_times": {"this_property": ["HSE06 single point (38 atoms, 18 k-points, spin-polarised): 95 s on 16 vCPUs (AMD EPYC).", "HSE06 DFPT permittivity and Born charges with their ground state (38 atoms, 18 k-points, spin-polarised): 81 min on 32 vCPUs (AMD EPYC).", "Together these used 44 vCPU-hours."]}}